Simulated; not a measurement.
{"formula": "NaAgSrBr4", "space_group": "Imma", "property": "Bader charges", "method": {"name": "r²SCAN+rVV10, with Bader's analysis of the density", "program": "our DFT code", "known_error": "In our tests on over 100 crystals, our DFT code's and VASP's mean charges of an element differed by 0.01 e in the median, and by about 0.3 e at most, in perchlorates, where our DFT code's match a calculation with all the electrons."}, "notes": ["A Bader charge is not an oxidation state: in a salt it's usually smaller, and in an alloy it also counts how the atoms share the space.", "Our own script averages the atoms' charges, and gives any maximum of the density on a bond between two like atoms of a non-metal or metalloid to those atoms.", "The remaining notes are on the crystal's structure and ground state.", "r²SCAN+rVV10 puts Cu's and Ag's filled d levels too high, so such a compound's gap is typically 1 to 2 eV too narrow, and can close."], "values": {"mean_charges_e": {"Na": 0.87, "Ag": 0.52, "Sr": 1.58, "Br": -0.74}, "mean_basin_volumes_Å3": {"Na": 9.4, "Ag": 25.5, "Sr": 19.3, "Br": 41.1}}, "structure": {"cell": {"a": 8.319, "b": 8.963, "c": 11.805}, "sites": [["Na", "4c", 0.25, 0.25, 0.25], ["Ag", "4e", 0, 0.25, 0.6552], ["Sr", "4a", 0, 0, 0], ["Br", "8h", 0, 0.0206, 0.2547], ["Br", "8i", 0.2467, 0.25, -0.0009]], "relaxed_in": "r²SCAN+rVV10", "starting_structure": "a calculated one from the Alexandria database"}, "ground_state": {"method": "r²SCAN+rVV10", "program": "our DFT code", "energy_above_hull_meV_per_atom": 58, "magnetic_order": "none"}, "run_times": {"this_property": ["Our DFT code, r²SCAN+rVV10 single point with Bader charges (14 atoms, 108 k-points): 12 s on 16 vCPUs (Intel Xeon)."]}}